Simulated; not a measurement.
{"formula": "GdZnInTe3", "space_group": "Cmcm", "property": "magnetic ground state among collinear orders", "method": {"name": "r²SCAN+rVV10", "program": "dft", "known_error": "On compounds whose moments are Gd's in our tests, it told rightly whether a magnet has a net moment or is an antiferromagnet in 74 of 88, and gave a net moment to 14 of the 68 antiferromagnets. Its competing phases and elements may have used any of our builds. Put on one zero, their energies agreed within 0.13 meV per atom in nine of ten, but about one magnetic run in fifty ended in another state."}, "notes": ["The moments are spins alone, and a site's is that within a sphere whose radius is about 0.4 of its atom's shortest bond.", "The values with spin–orbit coupling rest on a further run, with no atom moved and the spins started along c. All the others leave it out.", "Without spin–orbit coupling, a narrow gap in r²SCAN+rVV10 of a compound of Sb, Te, Hg or Tl can be too wide as well as too narrow."], "caution": "Some of these results are doubtful; see the notes after them.", "structure": {"cell": {"a": 4.328, "b": 15.018, "c": 11.516}, "sites": [["Gd", "4a", 0, 0, 0], ["Zn", "4c", 0, 0.4657, 0.25], ["In", "4c", 0, 0.7566, 0.25], ["Te", "4c", 0, 0.0763, 0.25], ["Te", "8f", 0, 0.3612, 0.0649]], "relaxed_in": "r²SCAN+rVV10", "starting_structure": "a calculated one from the Open Quantum Materials Database"}, "values": {"magnetic_order": "antiferromagnetic", "kind_of_order_is_decided_in_this_method": true, "net_moment_μB_per_formula_unit": 0.0, "site_moments_μB": {"Gd": [7.03, -7.03]}, "with_spin_orbit": {"sizes_of_spin_moments_μB": {"Gd": 7.0}}, "without_it_on_the_same_k_points": {"sizes_of_spin_moments_μB": {"Gd": 7.03}}, "list_of_orders": [{"order": "the ground state's order (spins opposed in all of the Gd–Gd pairs at 4.33 Å, all at 5.77 Å and half at 7.81 Å)", "energy_meV_per_magnetic_atom": -2.1}, {"order": "spins opposed in none of the Gd–Gd pairs at 4.33 Å, all at 5.77 Å and none at 7.81 Å", "energy_meV_per_magnetic_atom": -1.8}, {"order": "spins opposed in none of the Gd–Gd pairs at 4.33 Å, all at 5.77 Å and all at 7.81 Å", "energy_meV_per_magnetic_atom": -1.4}, {"order": "spins opposed in all of the Gd–Gd pairs at 4.33 Å, half at 5.77 Å and half at 7.81 Å", "energy_meV_per_magnetic_atom": -1.4}, {"order": "parallel spins", "energy_meV_per_magnetic_atom": 0}]}, "ground_state": {"method": "r²SCAN+rVV10", "program": "dft", "energy_above_hull_meV_per_atom": 38}, "notes_on_the_results": {"notes": ["By their coarse meshes of k-points, the list's energies can be several meV off.", "Spins are opposed in all of the Gd–Gd pairs at 4.33 Å and in all at 5.76 Å. The spins form alternating (112) layers, 3.4 Å apart.", "This is the lowest state found from nine collinear starts. The list's distances and energies, per Gd, are from rougher runs with fewer k-points, on the structure relaxed from parallel spins. With the two compared states relaxed and with the full k-points, this state lies 1.4 meV per Gd below parallel spins. The list leaves out further states, from −1.0 up."]}}